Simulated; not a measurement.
{"formula": "CoNi2", "space_group": "C2/c", "property": "relaxed structure and formation energy", "method": {"name": "r²SCAN", "program": "our DFT code", "known_error": "On magnetic metals in our tests, it missed measured formation enthalpies by 0.08 eV per atom and volumes by 2% on average. Its competing phases and elements may have used any of our builds. Put on one zero, their energies agreed within 0.13 meV per atom in nine of ten, but about one magnetic run in fifty ended in another state."}, "notes": ["A learned potential took the relaxation's first steps, and DFT finished it. No distortion of lower symmetry was looked for, except any that an order of spins or orbitals brings, so the crystal may be unstable against one.", "The hull is built from a list of measured and predicted phases of these elements, in the same method. Most of those were relaxed by a learned potential and then loosely by DFT, which in a few left the potential's cell as it was.", "In our tests the cohesive energies of 22 transition metals missed by 0.4 eV per atom on average, and a compound carries its elements' errors in proportion.", "The states at the Fermi level are averaged over about 0.1 eV.", "A label such as Ni1 counts that element's sites, in the structure's order.", "The formation energy is relative to ferromagnetic fcc Co (lower in r²SCAN than its usual form) and ferromagnetic fcc Ni.", "r²SCAN puts the magnetic metals Cr, Fe and Co too low in energy beside many of their compounds, so one that has been made can seem unstable, most of all where that element is among its competing phases. In our tests, the formation energies of CoSb, Co₂P, Zr₂Co, HfCo₂, FeGe, FeSi and Cr₃Si lay about 0.1 to 0.2 eV per atom above measured ones, but those of Pt's alloys with Cr or Fe (CrPt₃, FePt, FePt₃ and Fe₃Pt) lay about as far below.", "r²SCAN can give a metal moments that are too large, or that the real one lacks, and can choose the wrong order."], "structure": {"cell": {"a": 4.229, "b": 7.467, "c": 4.22, "beta": 107.75}, "sites": [["Co", "4e", 0, 0.0822, 0.25], ["Ni", "4e", 0, 0.417, 0.25], ["Ni", "4e", 0, 0.7492, 0.25]], "relaxed_in": "r²SCAN", "before_relaxation": {"source": "a calculated one from the Alexandria database", "space_group": "C2/c", "cell": {"a": 4.299, "b": 7.468, "c": 4.301, "beta": 109.1}, "sites": [["Co", "4e", 0, 0.0818, 0.25], ["Ni", "4e", 0, 0.4165, 0.25], ["Ni", "4e", 0, 0.7497, 0.25]]}}, "values": {"formation_energy_eV_per_atom": 0.0, "energy_above_hull_meV_per_atom": 17, "cohesive_energy_eV_per_atom": 4.68, "band_gap_eV": 0.0, "states_at_fermi_level_per_eV_per_atom": 0.87, "unenhanced_sommerfeld_coefficient_mJ_per_K2_per_mol_of_atoms": 2.05, "density_g_per_cm3": 9.23, "volume_Å3_per_atom": 10.58, "magnetic_order": "ferromagnetic", "kind_of_order_is_decided_in_this_method": true, "net_moment_μB_per_formula_unit": 3.3, "dimensions_of_bonding": 3, "is_polar": false, "nearest_neighbours_Å": {"Co–Co": 2.44, "Ni–Ni": 2.45}, "neighbours": {"Co": "2 Co at 2.44 Å and 10 Ni at 2.45 to 2.50 Å [cuboctahedron]", "Ni1": "7 Ni (4 at 2.45, 2 at 2.46 and 1 at 2.48 Å) and 5 Co (2 at 2.45, 2 at 2.49 and 1 at 2.50 Å) [cuboctahedron]", "Ni2": "7 Ni at 2.45 to 2.49 Å and 5 Co (2 at 2.45, 2 at 2.46 and 1 at 2.49 Å) [cuboctahedron]"}, "lowest_mixture_of_other_formulas": [{"formula": "CoNi", "space_group": "Pmma", "share_of_atoms": 0.571, "formation_energy_eV_per_atom": -0.024, "structure_is_from": "our own calculations"}, {"formula": "CoNi8", "space_group": "I4/mmm", "share_of_atoms": 0.429, "formation_energy_eV_per_atom": -0.007, "structure_is_from": "Alexandria"}], "energy_above_that_mixture_meV_per_atom": 17}, "repeats": [{"of": "relaxation and ground state", "report": ["VASP relaxed CoNi₂ again in r²SCAN, from our DFT code's structure but with its own starting spins, with VASP's own PAW files and energies of the elements. Our DFT code's values are in brackets.", "It has space group C2/c, with a = 4.225 Å (4.229 Å), b = 7.469 Å (7.467 Å), c = 4.215 Å (4.220 Å), β = 107.68° (107.75°), and no atom shifted by more than 0.001 Å within the cell.", "Formation energy: 0.000 eV per atom (0.000).", "Volume: 10.56 Å³ per atom (10.58).", "Gap: 0.00 eV (0.00).", "Net moment: 3.32 μB per formula unit (3.30).", "Largest site moment: 2.03 μB (2.03).", "Magnetism: ferromagnetic, with a net moment of 3.32 μB per formula unit (μ₀M = 1.223 T). The moments within atomic spheres, whose radii are about 0.4 of each atom's shortest bond and so grow with it, are Co 2.03, Ni1 0.77, Ni2 0.79 μB.", "This is the lowest state found from 33 collinear starts. On the structure relaxed from parallel spins, rougher runs with fewer k-points give the states these energies in meV per Co or Ni atom, by the share of pairs that are opposed: parallel, 0; half of Co–Co at 2.44 Å, half of Ni1–Ni1 at 2.44 Å and 1/3 of Co–Ni1 at 2.50 Å (0.6 μB on Ni), +100; none of Co–Co at 2.44 Å, none of Ni1–Ni1 at 2.44 Å and 1/3 of Co–Ni1 at 2.50 Å (0.6 μB on only half of the Ni), +104; all of Co–Co at 2.44 Å, all of Ni1–Ni1 at 2.44 Å and none of Co–Ni1 at 2.50 Å (0.3 to 0.7 μB on Ni), +149. With each relaxed and with the full k-points, the best other state lies 90 meV per Co or Ni atom higher. The list leaves out further states, from +106 up."], "run_times": {"this_calculation": ["The learned potential PET-OMat, finite-difference Hessian to precondition DFT's relaxation, 5 runs: from 8 s to 12 s (both of those: 12 atoms) on 4 vCPUs, summing to 50 s."]}}], "notes_on_the_results": {"notes": ["Another structure of this formula, one from Alexandria in space group Immm, lies 11 meV per atom below the crystal. That structure has a formation energy of −0.011 eV per atom and 10.6 Å³ per atom, and is listed with 3 atoms in its primitive cell. On its own mesh of k-points, that structure's gap is zero in r²SCAN."]}, "run_times": {"relaxation_and_ground_state": ["The learned potential PET-OMat, first guess at the structure, which DFT may not use (6 atoms): 9 s on 4 vCPUs (AMD EPYC).", "Our DFT code, r²SCAN single point, 8 runs (6 atoms): from 12 s (135 k-points, spin-polarised) to 32 s (810 k-points, spin-polarised, light settings) on 4 vCPUs (AMD EPYC), summing to 2.9 min.", "Our DFT code, r²SCAN single point, 28 runs (spin-polarised): from 11 s (12 atoms, 384 k-points, light settings) to 44 s (12 atoms, 720 k-points) on 16 vCPUs (AMD EPYC), summing to 10 min.", "Our DFT code, r²SCAN relaxation, 4 runs (spin-polarised): from 18 s (6 atoms, 576 k-points, 7 steps) to 44 s (12 atoms, 300 k-points, 8 steps) on 16 vCPUs (AMD EPYC), summing to 2.1 min.", "Our DFT code, r²SCAN single point, 2 runs (6 atoms, 810 k-points, spin-polarised, light settings): 4.7 min each on 4 vCPUs (AMD EPYC).", "Our DFT code, r²SCAN single point, 2 runs (6 atoms, 810 k-points, spin-polarised, light settings): 2.5 to 3.0 min each on 16 vCPUs (AMD EPYC).", "Our DFT code, r²SCAN single point, with its SCF unconverged, 2 runs (6 atoms, 810 k-points, spin-polarised, light settings): 7.3 to 7.5 min each on 4 vCPUs (AMD EPYC).", "Our DFT code, r²SCAN single point with band energies, 2 runs (6 atoms, 1,470 k-points, bands at 457 k-points, spin-polarised): 22 to 23 s each on 16 vCPUs (AMD EPYC).", "Together these used 6.7 vCPU-hours."]}}